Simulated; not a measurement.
{"formula": "As2Te3", "space_group": "C2/m", "property": "point defect", "of": {"defect": "interstitial Te"}, "method": {"name": "r²SCAN+rVV10 supercell at one k-point, searched from several starting structures in PBEsol, corrected for its size, and set against HSE06's band edges", "program": "VASP 6.6.1, with our DFT code for the band edges and the permittivity, and pydefect 0.10.1 for the correction", "known_error": "This sort of defect wasn't checked systematically, but donors' levels deeper than 0.1 eV were 0.4 eV from measured ones on average, and anion vacancies' 0.6 eV; formation energies were 0.5 eV off for Schottky and Frenkel pairs, nearly all in halides, and a like calculation of neutral oxygen vacancies was 0.8 eV off."}, "notes": ["Charges from +4 to −2 were calculated, in a supercell of 50 atoms whose images lie 10.0 Å apart. There, at one mean-value k-point, away from Γ, VASP relaxed 58 defect structures with PBEsol, and then, with r²SCAN+rVV10, the best at each charge that the defect held. A relaxation stops, often at its first step in the second functional, once it is predicted to gain under 4 meV more in the first or 8 meV in the second, and that gain is counted. One that runs out of steps may have up to 50 meV left. The size correction (after Kumagai and Oba) uses a static permittivity of 21 to 137 by axis.", "Each charge's spin was chosen in PBEsol, at a k-point that splits degenerate levels, so a higher one may be the true one. Only its likeliest places were calculated, so a lower one may have been missed. Only the nearest neighbours are listed, so longer bonds may be left out.", "The remaining notes are on the crystal's structure and ground state.", "Without spin–orbit coupling, a narrow gap in r²SCAN+rVV10 of a compound of Sb, Te, Hg or Tl can be too wide as well as too narrow.", "With spin–orbit coupling a gap in r²SCAN+rVV10 is usually too narrow, so it needn't be nearer the real one than the gap without."], "caution": "Some of these results are doubtful; see the notes after them.", "structure": {"cell": {"a": 14.624, "b": 4.022, "c": 9.994, "beta": 94.77}, "sites": [["As", "4i", 0.1179, 0, 0.4386], ["As", "4i", 0.295, 0, 0.8586], ["Te", "4i", 0.1284, 0, 0.9681], ["Te", "4i", 0.2787, 0, 0.336], ["Te", "4i", 0.465, 0, 0.712]], "relaxed_in": "r²SCAN+rVV10", "starting_structure": "a measured one from the Crystallography Open Database"}, "values": {"stable_charges": null, "transition_levels": null, "formation_energy_with_fermi_level_at_valence_band_top_eV": null, "formation_energy_with_fermi_level_in_mid_gap_eV": null}, "ground_state": {"method": "r²SCAN+rVV10", "program": "our DFT code", "energy_above_hull_meV_per_atom": 0, "magnetic_order": "none"}, "notes_on_the_results": {"notes": ["The band edges are HSE06's, by our DFT code, 0.8 eV apart. Aligned by the mean electrostatic potential, HSE06's valence-band top lies 0.13 eV below r²SCAN+rVV10's, and its conduction-band bottom 0.11 eV above r²SCAN+rVV10's, whose gap is 0.52 eV with the supercell's settings. These values leave out spin–orbit coupling, which narrows the ground state's gap by 0.14 eV. Unless it is said below, a deep level stays put while those edges move, so its depth changes by that edge's shift.", "The defect's levels aren't settled, since at a charge of −1 and −2 the whole cell rearranged. Started from the same rearrangement, the perfect supercell gains nothing that matters in PBEsol, so the rearrangement is the defect's own, and reaches too far for this cell.", "The study goes on without counting those runs of the defect, so none of the numbers below is settled. That leaves no calculated state at a charge of −1, though one there may be stable. It may lie far lower, so any formation energy below may be far too high, and any charge beyond those that were calculated is a guess. As the Fermi level rises through the gap, the defect's charge goes from +4 to 0. (+4/0) lies 0.19 eV above the valence-band top and 0.57 eV below the conduction-band bottom. It takes more than one electron at once (negative U), and there the charge +3 lies 0.25 eV higher, +2 lies 0.06 eV higher and +1 lies 0.25 eV higher.", "At a charge of 0, it has 2 Te at 2.67 to 2.94 Å and 1 As at 2.92 Å, and one Te atom has moved 1.4 Å away from it. At a charge of +4, it has 5 Te at 2.94 to 3.55 Å and 2 As at 3.42 Å, and 2 Te atoms have moved 0.9 Å away from it.", "Formation energy, not settled: 1.23 eV with the Fermi level in mid-gap (0.49 eV at the valence-band top and 1.23 eV at the conduction-band bottom), under the conditions of growth that favour the defect most, with a chemical potential, counted from the element at 0 K, of 0.00 eV for Te, in equilibrium with elemental Te. Under the conditions that favour it least, it costs 0.01 eV more.", "At a charge of +3 the defect can capture a hole from the valence-band top, which frees 0.44 eV. Its luminescence isn't settled, since its levels aren't, so these numbers are only for information. The atoms then move, by 12.2 amu^½ Å in mass-weighted distance, and give 0.30 eV to phonons, so the emission peaks at 0.14 eV. Of that relaxation, 0.03 eV is the correction for the cell's size, mostly for the ions' polarisation beyond it. The motion and its forces are only those within the cell. By the forces that set off that motion, the phonons' mean energy is 8 meV, and so the Huang–Rhys factor is 38. That makes the band 0.11 eV wide at half its height in the cold, and 0.29 eV at 300 K. The two states' parabolas cross 0.02 eV up, which is the classical barrier to capture without light. Any error in HSE06's gap passes into these energies. This capture is at the level (+4/+3), 0.44 eV above the valence-band top and 0.32 eV below the conduction-band bottom. That isn't among the levels above, since the state at a charge of +3 misses being stable by 0.25 eV where it comes nearest. In that state, with one unpaired electron, it has 6 Te at 2.95 to 3.12 Å and 2 As at 3.53 Å.", "At a charge of +4, +2, 0, −1 and −2 at least one starting structure didn't settle, or rearranged the whole cell, and is left out. That near the valence-band top, and at so high a charge, (+4/0) may not lie in the gap at all, given the error of the correction for the cell's size.", "These further numbers aren't settled. Another state at a charge of −2 isn't counted, since the whole cell rearranged. If it is counted, then by r²SCAN+rVV10's own states, at +4, +3, +2, +1, 0, −1 and −2, (0/−2) lies 0.08 eV below the conduction-band bottom."]}, "run_times": {"this_property": ["Our DFT code, r²SCAN single point, 2 runs (10 atoms): 6 s (40 k-points) and 16 s (120 k-points) on 4 vCPUs.", "Our DFT code, r²SCAN single point with band energies, 2 runs (10 atoms, 96 k-points): 3 s (bands at 26 k-points) and 3 s (bands at 141 k-points) on one H100 GPU.", "Our DFT code, r²SCAN single point with band energies, 2 runs (10 atoms, 96 k-points): 7 s (bands at 86 k-points) and 7 s (bands at 70 k-points) on 16 vCPUs (AMD EPYC).", "Our DFT code, r²SCAN single point with band energies (10 atoms, 81 k-points, bands at 4 k-points): 10 s on 4 vCPUs (Intel Xeon 6975P-C).", "Our DFT code, HSE06 single point with band energies (10 atoms, 60 k-points, bands at 12 k-points): 4.5 min on 16 vCPUs (AMD EPYC).", "Our DFT code, r²SCAN DFPT Γ-point phonons, permittivity and Born charges with their ground state (10 atoms, 120 k-points, 1,120-point k-mesh for the density and further k-points of its own for the field's response): 12 s on one H100 GPU.", "pydefect, finite-size charge corrections, 54 runs: 2 to 5 s each on 4 vCPUs, summing to 3.0 min.", "Its runs, timed or not, include those on the perfect crystal, and any on an element, but not those behind its hull of competing phases."]}}